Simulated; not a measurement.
{"defect": "a dangling bond on Si, backed by two Ge and one O", "passivant": "Sb in place of the Si", "place": "0.4 Å into the Si₀.₇₅Ge₀.₂₅ from interface 4, the lower (001) face of Si₀.₇₅Ge₀.₂₅ under SiO₂", "stack": "HfO₂/SiO₂ on Si₀.₇₅Ge₀.₂₅(001)", "series": ["one dangling bond's passivants (at H114, a dangling bond on Si, backed by two Ge and one O) in a stack of HfO₂/SiO₂ on Si₀.₇₅Ge₀.₂₅(001), by the passivant", "Sb in place of the Si on the dangling bonds in a stack of HfO₂/SiO₂ on Si₀.₇₅Ge₀.₂₅(001)", "Sb in place of the X (X is the site's own atom), at the dangling bond that H114 leaves in a stack of HfO₂/SiO₂ on Si(001), and in stacks of the same bonding, by the channel's share of Ge"], "model": "The clean cell has 289 atoms and is 10.9 × 10.9 Å in the plane. It repeats 16 Å of Si₀.₇₅Ge₀.₂₅, 6 Å of amorphous SiO₂, 10 Å of amorphous HfO₂ and 6 Å of amorphous SiO₂, with no vacuum. The cell is a periodic stack of 16 Å of Si₀.₇₅Ge₀.₂₅(001), at Si's r²SCAN lattice in the plane, and 10 Å of amorphous HfO₂, of about 9.5 g/cm³, with 6 Å of amorphous SiO₂ between them on each side. The alloy is ordered, and its outermost plane on each face is all Si. The channel's two faces have 24 Si–O and 4 Si–H bonds, and 2 Si–Si between their own atoms. The film has just enough oxygen to close every shell. The learned potentials NEP89 and PET-MAD melted the film and cooled it over about 160 ps, with restraints that kept the faces' chosen bonds, the layers and a small dipole, and kept it from crystallising. It was chosen from several such quenches for a clean gap and a weak field in the channel, in r²SCAN, as HfO₂/SiO₂ on Si(001), whose elements were then changed. r²SCAN made and undid 12 defects in it, to let it settle, and relaxed its atoms and its period. A real interface has many local structures, and this is only one model.", "method": "Plane-wave PAW DFT in our DFT code, with waves that fade out about a cutoff of 510 eV and end at 561, the one k-point (¼, ¼, ¼) and 0.01 eV of Gaussian smearing. The meta-GGA r²SCAN and the screened hybrid HSE06 each relaxed all the atoms, at a fixed lattice. The learned potential PET-MAD, which knows no charge, relaxed 10 starts of the bare defect and 13 with the passivant, and proposed their forms. Rough neutral single points, and then the relaxed states' orbitals, suggested which charges could be stable with the Fermi level between about -1.6 and 2.5 eV on HSE06's scale below. No charge past ±4 was tried, nor past ±2 in a cell that differs from the clean one only by an O atom or an added H. r²SCAN relaxed the likeliest forms, and any that were built by rule, with the charge +1, 0 or −1 when bare and +2, +1, 0, −1 or −2 with the passivant. HSE06 relaxed the lowest of them, and further starts. Each charge's lowest state was then solved again with a free spin and a search for lower electronic states. A charge counts only if it stays at the defect, and its periodic images are removed by this study's own solution of Komsa and Pasquarello's model for layered dielectrics. The single points are only of the charges that HSE06 holds. So small a cell can't show a shallow level. A layer's band edges are calculated apart, in the same functional on a k-mesh, and lined up by the potential at its inner atoms. They are the bulk material's, and lack a thin layer's confinement, though a monolayer's are those of the lone sheet. A crystal's have r²SCAN's shift from spin–orbit coupling, which nothing else has, and a glass's lie in the tails of its bands. No energy has vibrations or temperature.", "known_errors": "Against 10 measured activation energies of H₂'s reaction with dangling bonds and of the H's loss, with zero-point terms, HSE06 was 0.35 eV off on average (16% of their size). That missed our marks, but beat predicting no change between like cases. The others' mean misses were: HISS 0.36 eV (17%), r²SCAN 0.39 eV (18%). At the Si and Ge of a channel, its barriers counted from H₂ in the gas were on average 0.33 eV too low (21%), and its energies to free an H atom 0.48 eV too high (18%). Some of the measured barriers count from H₂ dissolved in the oxide, which could move that first error by 0.1 eV (6%) either way. Those are all in Si, SiGe, SiC or SiO₂, and no other material's, passivant's or step's energy was checked. r²SCAN's anharmonic X–H stretches were on average 2.6% from 12 measured ones, some of them on free surfaces. That failed our check, as it did no better between like cases than predicting no change. Against 10 measured levels of dangling bonds at Si and SiC under SiO₂, HSE06 was 0.58 eV off on average (28% of the gap). That failed our check, as it did no better between like cases than predicting no change. On Si its +1/0 levels were on average 0.31 eV too low (28%), and its 0/−1 levels 0.13 eV too high (12%). On SiC those of a C adatom over a second-layer C, which may not be the measured centre, were 2.01 eV too high (62%). Against 46 measured levels of main-group defects in bulk crystals, placed in the middle of such stacks' channels, HSE06 gave a value for 43, and was 0.13 eV off on average (7% of the gap). That missed our marks, but beat predicting no change between like cases. Against 24 measured levels of transition metals placed likewise, HSE06 was 0.18 eV off on average (13% of the gap). That passed our check. Against 9 measured levels in insulators, which are less surely assigned, HSE06 gave a value for 7, and was 0.54 eV off on average (8% of the insulator's calculated gap), mostly too low. That missed our marks, but beat predicting no change between like cases. Against 36 measured valence offsets at insulators, HSE06 was 0.73 eV off on average (36% of their size), mostly too low. That missed our marks, but beat predicting no change between like cases. HSE06's isotropic hyperfine couplings were a median of 22% from 9 measured ones. That missed our marks, but beat predicting no change between like cases. This stack's HSE06 barrier for holes from amorphous HfO₂ into amorphous SiO₂, as a mean over its interfaces, is 0.54 eV (53%) under the median of 2 laboratories' measurements. A 4×4 k-mesh moved r²SCAN's formation energies of seven defects by up to 0.03 eV (about 1%) in a stack on Si that is 12 Å wide, and a Si vacancy's by 0.18 eV (about 5%) in one of 11 Å. The search for forms had one round unless the method says two, and it can miss a lower one, above all in a glass. After one round, a harder search put some charge over 0.1 eV lower in r²SCAN in 18 of 70 random defects, by 0.55 eV on average (19% of those formation energies) and up to 1.3. After two, a third round did so in 8 of 50 others, by 0.47 eV on average (23% of those formation energies) and up to 1.0. A state with fewer than two unpaired electrons had our DFT code's light search for lower electronic states, and its standard one lowered none of 180 such states. In 139 defects, VASP's r²SCAN levels on the same structures differed by 0.02 eV on average (0.8% of the first layer's HSE06 gap). In 73 cases drawn at random, a wider search from another seed found a passivated form over 0.1 eV lower in r²SCAN for 21, by up to 3.44 eV (74% of its binding energy). In 69 cases, VASP's r²SCAN binding energy on the same structures differed by 0.03 eV on average (0.5%).", "notes": ["Bare: At a level outside the gap of Si₀.₇₅Ge₀.₂₅, one of the two charges would in time give its carrier to those bands. It stays at the defect here, since this thin cell's gap is wider or its own atoms hold it.", "With the passivant: Other charges were tried only in r²SCAN, which gave none that HSE06 took up. This cell can't show a shallow level.", "With the passivant: The defect may have further levels in its own layer's wider gap, since a charge whose orbital lies in the bands of Si₀.₇₅Ge₀.₂₅ can't be kept on it here."], "conventions": "Edges, levels and orbitals count from each functional's own valence edge of Si₀.₇₅Ge₀.₂₅, where that layer comes nearest to the bare defect. A built-in field makes that edge vary with depth, which moves any energy that changes the charge. A binding energy is what it takes to remove the passivant, and a reaction energy is negative where passivation gives energy off. A solid element has its r²SCAN structure, a dense k-mesh, and no spin unless it's Cr, Mn, Fe, Co or Ni. An energy at an edge or at mid-gap has the Fermi level there in Si₀.₇₅Ge₀.₂₅, and each defect in its lowest held charge. Atoms keep their numbers in the clean stack, added ones follow those, and z runs across the layers. Each near atom is at its periodic image nearest the defect, so a bond may cross the cell's edge. An IAO charge is an atom's charge in our DFT code's intrinsic atomic orbitals.", "band_edges_eV": {"HSE06": {"Si₀.₇₅Ge₀.₂₅": {"valence": 0.0, "conduction": 0.91}, "amorphous HfO₂": {"valence": -3.5, "conduction": 2.05}, "amorphous SiO₂": {"valence": -4.07, "conduction": 3.4}}, "HISS": {"Si₀.₇₅Ge₀.₂₅": {"valence": 0.0, "conduction": 1.17}, "amorphous HfO₂": {"valence": -3.94, "conduction": 2.42}, "amorphous SiO₂": {"valence": -4.61, "conduction": 3.93}}, "TASK": {"Si₀.₇₅Ge₀.₂₅": {"valence": 0.0, "conduction": 0.84}, "amorphous HfO₂": {"valence": -3.25, "conduction": 2.07}, "amorphous SiO₂": {"valence": -3.86, "conduction": 4.64}}, "r²SCAN": {"Si₀.₇₅Ge₀.₂₅": {"valence": 0.0, "conduction": 0.57}, "amorphous HfO₂": {"valence": -2.99, "conduction": 1.46}, "amorphous SiO₂": {"valence": -3.46, "conduction": 2.9}}, "G₀W₀ from HSE06, in the bulk crystal, on HSE06's scale, with no like correction to the defect's levels": {"known_error": "G₀W₀'s edges aren't shown to be better than the hybrids'. It has no vertex terms or vibrations, its gap of Si is 1.41 eV, or 26% over the 1.12 measured at room temperature, and a start from r²SCAN made seven crystals' gaps 6 to 15% narrower.", "Si₀.₇₅Ge₀.₂₅": {"valence": -0.55, "conduction": 0.63}}}, "reaction_energy_at_mid-gap_eV": {"exchanging atoms with rhombohedral Sb and Si": {"HSE06": -0.06, "HISS": -0.02, "r²SCAN": -0.07}}, "effect on the gap of Si₀.₇₅Ge₀.₂₅": {"bare, it has a deep level in the gap; with the passivant, it is neutral across the gap": ["HSE06", "HISS", "r²SCAN"]}, "lowest_held_charges_as_the_Fermi_level_rises_through_that_gap": {"bare": {"HSE06": ["0", "−1"], "HISS": ["+1", "0", "−1"], "TASK": ["0", "−1"], "r²SCAN": ["0", "−1"]}, "passivated": {"HSE06": ["0"], "HISS": ["0"], "r²SCAN": ["0"]}}, "charge_transition_levels_eV": {"bare": {"+1/0": {"HSE06": -0.04, "HISS": 0.07, "TASK": -0.43, "r²SCAN": -0.28}, "0/−1": {"HSE06": 0.7, "HISS": 1.04, "TASK": 0.47, "r²SCAN": 0.48}}, "passivated": "No deep level was found."}, "agreement_of_the_functionals": {"all_give_the_reaction_with_the_elements_one_sign": true, "all_give_one_effect_on_the_gap": true}, "bare_at_mid-gap_in_HSE06": [{"charge": "0", "net_spin_moment_mu_B": 1, "atoms": [{"atom": "Si4", "bonds_angstrom": {"O110": 1.636, "Ge10": 2.368, "Ge15": 2.374}, "bond_angles_degrees": [101.9, 104.2, 111.8], "iao_charge": 0.57, "iao_charge_in_the_clean_stack": 0.73}], "largest_move_of_a_host_atom_angstrom": {"within 5 Å": 0.04, "beyond": 0.01}, "hirshfeld_spins": {"Si4": 0.58}, "hyperfine_couplings_MHz": [{"atom": "Si4", "isotope": "Si-29", "isotropic": -480.3, "principal_values": [-606.5, -418.7, -415.6]}, {"atom": "O110", "isotope": "O-17", "isotropic": -27.8, "principal_values": [-44.9, -19.6, -18.9]}, {"atom": "Si20", "isotope": "Si-29", "isotropic": -24.0, "principal_values": [-33.6, -19.6, -18.8]}, {"atom": "Si19", "isotope": "Si-29", "isotropic": -22.0, "principal_values": [-30.6, -18.3, -17.1]}], "localised_orbitals": [{"eV": -0.48, "spin": "up", "filling": 1.0, "share_on_the_near_atoms": 0.71, "largest_shares": {"Si4": 0.37, "Ge10": 0.09, "Ge15": 0.06}}, {"eV": 1.23, "spin": "down", "filling": 0.0, "share_on_the_near_atoms": 0.68, "largest_shares": {"Si4": 0.37, "Ge10": 0.07, "Ge15": 0.07}}], "included_correction_for_periodic_images_eV": 0.0}], "passivated_in_HSE06": [{"charge": "0", "net_spin_moment_mu_B": 0, "atoms": [{"atom": "Sb290", "bonds_angstrom": {"O110": 1.964, "Ge10": 2.627, "Ge15": 2.633}, "bond_angles_degrees": [85.1, 94.1, 96.3], "iao_charge": 0.64}], "new_bonds_angstrom": {"Ge10–Sb290": 2.63, "Ge15–Sb290": 2.63, "O110–Sb290": 1.96}, "largest_move_of_a_host_atom_angstrom": {"within 5 Å": 0.22, "beyond": 0.02}, "included_correction_for_periodic_images_eV": 0.0, "near_atoms_angstrom": {"Sb290": [0.0, 0.0, 0.0], "O110": [-1.54, -1.22, -0.08], "Ge10": [-1.45, 1.36, 1.72], "Ge15": [1.3, -1.44, 1.79], "Si3": [-2.32, -2.54, 0.43], "O115": [2.75, 2.43, -0.78], "O155": [-1.92, -1.65, -3.04], "Si7": [2.92, -2.63, 0.57], "O152": [0.85, 3.22, -2.35], "Si1": [-2.69, 3.04, 0.5], "Si18": [0.01, 2.68, 3.11], "Ge23": [2.73, 0.02, 3.12], "Si19": [-2.77, -0.1, 3.11], "O117": [2.52, -3.25, -0.89], "O108": [4.01, -1.46, 0.3], "Si20": [0.02, -2.79, 3.26], "O109": [-1.44, 4.05, 0.25]}}], "charges_tried_and_not_held_with_the_passivant": {"r²SCAN": {"+2": "a hole lay in the stack's own filled states, wholly or in part", "+1": "a hole lay in the stack's own filled states, wholly or in part", "−1": "an electron lay in the stack's own empty states, wholly or in part", "−2": "an electron lay in the stack's own empty states, wholly or in part"}}, "run_times": ["r²SCAN relaxation in our DFT code, 13 runs (288 to 289 atoms): 176 to 653 s each on 16 vCPUs (AMD EPYC, Intel Xeon).", "search of the defect's forms with the learned potential PET-MAD, 2 runs (288 atoms): 193 to 230 s each on 16 vCPUs (AMD EPYC).", "r²SCAN single point with a search for lower states in our DFT code, 5 runs (288 to 289 atoms): 209 to 419 s each on 32 vCPUs (AMD EPYC, Intel Xeon).", "r²SCAN rough single points on the proposed forms in our DFT code, 3 runs (288 atoms): 111 to 222 s each on 16 vCPUs (AMD EPYC, AMD EPYC 9755).", "r²SCAN relaxation in our DFT code, 7 runs (288 atoms): 195 to 827 s each on 32 vCPUs (AMD EPYC, AMD EPYC 9755, Intel Xeon).", "HSE06 relaxation in our DFT code, 2 runs (288 to 289 atoms): 642 to 732 s each on 32 vCPUs (AMD EPYC, Intel Xeon).", "HSE06 single point with a search for lower states in our DFT code, 4 runs (288 to 289 atoms): 78 to 87 s each on one H200.", "HSE06 relaxation in our DFT code, 3 runs (288 atoms): 27 to 43 s each on one H200.", "HISS single point with a search for lower states in our DFT code, 3 runs (288 atoms): 98 to 116 s each on one H200.", "HISS single point with a search for lower states in our DFT code, 2 runs (288 to 289 atoms): 105 to 106 s each on one H100.", "TASK single point with a search for lower states in our DFT code, 4 runs (288 to 289 atoms): 211 to 557 s each on 32 vCPUs (AMD EPYC).", "HSE06 single point with a search for lower states in our DFT code (288 atoms): 82 s on one H100."]}